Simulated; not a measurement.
{"formula": "IrSi2", "space_group": "Cmce", "property": "orbital make-up of the electronic states", "method": {"name": "r²SCAN, with Löwdin's projections of the states", "program": "our DFT code", "known_error": "In our tests on 61 crystals, our DFT code and VASP agreed within 0.05 eV on a centre and 1 point on a share nine times in ten, but another choice of orbitals often changes a share by 10 to 60% of itself, and typically moves a centre by 0.1 eV, or by 0.3 for an early metal's d and 0.7 for a metal's p."}, "notes": ["Our DFT code projects the states on free atoms' orbitals, made orthogonal by Löwdin's method, and our own script averages over energy, so counts and shares are approximate.", "A shell's centre is the mean energy of the middle 80% of its filled states, over all its element's atoms, and its marks are the means around their 10% and 90% points. Its count includes its share of the bonds, so a formally empty shell has one too.", "Energies are from the Fermi level, and states are counted down to −12 eV, or −17 for Si 3p. A shell may have gaps between its marks, so its centre is a mean and needn't be a level. Weight in a distant band can pull a mark far out, and the centre too.", "Densities of states are of both spins, and are converged to about 5%, except beside narrow peaks and in dips. Those at the Fermi level are averaged over about 0.1 eV, so beside a steep edge they take in its tail.", "The rest of the states lies in shells that aren't named, such as most elements' outer s, or in no orbital, as between the atoms. Most metals' empty p shells aren't projected on, so their neighbours' counts and shares take in part of that weight.", "These states are calculated without spin–orbit coupling, which would split Ir 5d."], "caution": "The crystal's structure or ground state is in some doubt; see the notes after the results.", "values": {"filled_shells": {"Ir 5d": {"electrons_per_atom": 8.1, "centre_eV": -4.08, "lower_mark_eV": -7.2, "upper_mark_eV": -1.7}, "Si 3p": {"electrons_per_atom": 2.7, "centre_eV": -4.66, "lower_mark_eV": -9.5, "upper_mark_eV": -1.0}}, "states_at_the_fermi_level_per_eV_per_atom": 0.16, "mean_states_per_eV_per_atom_in_ranges_from_the_fermi_level": {"−1.5 to 0 eV": 0.38, "−0.3 to 0 eV": 0.17, "0 to 0.3 eV": 0.19, "0 to 1.5 eV": 0.19}, "shares_at_the_fermi_level_percent": {"Si 3p": 42, "Ir 5d": 34, "the rest": 24}, "states_at_the_fermi_level_per_eV_per_atom_of_its_element": {"Ir 5d": 0.17, "Si 3p": 0.1}}, "structure": {"cell": {"a": 11.135, "b": 5.632, "c": 5.621}, "sites": [["Ir", "8d", 0.1216, 0, 0], ["Si", "8e", 0.25, 0.2488, 0.25], ["Si", "8f", 0, 0.1473, 0.3528]], "relaxed_in": "r²SCAN", "starting_structure": "a guess, made by putting other elements into a known structure and scaling its cell"}, "ground_state": {"method": "r²SCAN", "program": "our DFT code", "energy_above_hull_meV_per_atom": 73, "magnetic_order": "none"}, "notes_on_the_results": {"notes": ["Within 1.5 eV of the Fermi level the density of states, per eV and atom and averaged over about 0.1 eV, is highest (0.57) at the lower end of that range. Within 1.5 eV of the Fermi level it is lowest (0.13) at −0.05 eV.", "The remaining notes are on the crystal's structure and ground state.", "Another structure of this formula, one from the Materials Project in space group Fm-3m, lies 16 meV per atom below the crystal."]}, "run_times": {"this_property": ["Our DFT code, r²SCAN single point with density of states (12 atoms, 7×7×7 k-mesh, 2,028-point k-mesh for the density of states): 23 s on 16 vCPUs (AMD EPYC)."]}}